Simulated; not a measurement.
{"formula": "CaLa5Te6", "space_group": "C2/m", "property": "surface energy and work function", "of": {"face": "(1 3 1)", "termination": "CaLa5Te6, with CaLa5Te6 at 3.22 Å beneath it as cut"}, "method": {"name": "r²SCAN+rVV10 on a slab", "program": "dft", "known_error": "In our r²SCAN tests, work functions were 0.2 eV too low on average and up to 0.7 (37 faces of 16 crystals), and five elements' mean surface energies within 21% of measurement; compounds' are untested."}, "notes": ["The surface stress is rough: in our test on one face of a metal, it went from 0.8 to 1.9 N/m with the mesh and the thickness.", "The cut breaks 8.0 La–Te (3.22 to 3.27 Å) and 1.6 Ca–Te (3.15 Å) bonds per nm², for the two new faces together.", "The slab is bare and stoichiometric. A learned potential (PET-OMat) chose its cut and starting positions, from which r²SCAN+rVV10 relaxed it. A reconstruction may have been missed, and no other thickness was tried.", "The values leave out spin–orbit coupling."], "values": {"surface_energy_J_per_m2": 0.57, "work_function_eV": 2.86, "tensile_surface_stress_averaged_over_directions_N_per_m": 1.2, "outer_atoms_move_out_from_slab_middle_A": {"Te": {"least": 0.14, "greatest": 0.28}, "La": -0.23, "Ca": -0.14}}, "structure": {"cell": {"a": 7.899, "b": 13.649, "c": 7.884, "beta": 109.42}, "sites": [["Ca", "2a", 0, 0, 0], ["La", "2d", 0, 0.5, 0.5], ["La", "4g", 0, 0.3339, 0], ["La", "4h", 0, 0.1692, 0.5], ["Te", "4i", 0.2433, 0, 0.7531], ["Te", "8j", 0.2442, 0.1628, 0.2449]], "relaxed_in": "r²SCAN+rVV10", "starting_structure": "a calculated one from the Alexandria database", "slab": {"atoms": 48, "thickness_A": 12.9, "surface_cell": {"a": 10.18, "b": 12.88, "gamma": 71.6}}}, "ground_state": {"method": "r²SCAN+rVV10", "program": "dft", "energy_above_hull_meV_per_atom": 17, "magnetic_order": "none"}, "run_times": {"this_property": ["The learned potential PET-OMat, first guess at the structure, which DFT may not use (12 atoms): 8 s on 4 vCPUs (AMD EPYC).", "The learned potential PET-OMat, screening and relaxations of candidate slabs, 3 runs (at most 112 atoms): from 37 s (1 face) to 4.7 min (17 faces) on 16 vCPUs (AMD EPYC), summing to 6.2 min.", "r²SCAN+rVV10 relaxation in a fixed cell, 4 runs (cell with vacuum): from 39 s (24 atoms, 25 k-points, 6 steps) to 3.1 min (48 atoms, 12 k-points, 5 steps) on 16 vCPUs, summing to 7.4 min.", "r²SCAN+rVV10 single point, 8 runs: from 32 s (24 atoms, 49 k-points, cell with vacuum) to 5.9 min (48 atoms, 28 k-points, cell with vacuum) on 16 vCPUs, summing to 18 min.", "Together these used 8.6 vCPU-hours.", "These runs were for 4 cuts of its faces together."]}}